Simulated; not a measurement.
{"formula": "OsS2", "space_group": "Pa-3", "property": "relaxed structure and ground state", "method": {"name": "B3LYP", "program": "dft", "in_general": "The crystal is relaxed with density functional theory in a plane-wave PAW code, using B3LYP, a hybrid functional that was fitted to molecules, with a fifth of exact exchange, with spin. DFT starts from a learned potential's guess (PET-MAD or PET-OMat) where that lies near the starting structure, and from the starting structure too where the guess goes far. A few collinear magnetic orders are tried wherever a moment survives, and the relaxation keeps the starting symmetry unless such an order lowers it. All this is at 0 K, for perfectly ordered crystals, without zero-point energy, spin–orbit coupling, a Hubbard U or long-range dispersion forces. Here r²SCAN relaxes each crystal first and searches its magnetic orders. B3LYP then relaxes it again on a coarser k-mesh, and its energy is corrected to the usual mesh by the change that r²SCAN shows between the two. In HSE06, where we tested it, that leaves an error of about 2 meV per atom in an insulator, and up to 20 in a metal. Where both functionals give a crystal no moments and a gap of over 0.15 eV, and r²SCAN shows that the coarser mesh displaces its structure, that is corrected in the same way."}, "structure": {"cell": {"a": 5.705}, "sites": [["Os", "4a", 0, 0, 0], ["S", "8c", 0.3872, 0.3872, 0.3872]], "relaxed_in": "B3LYP", "starting_structure": "a measured one from the Crystallography Open Database", "before_relaxation": {"space_group": "Pa-3", "cell": {"a": 5.619}, "sites": [["Os", "4a", 0, 0, 0], ["S", "8c", 0.3862, 0.3862, 0.3862]]}}, "values": {"volume_Å3_per_atom": 15.47, "density_g_per_cm3": 9.1, "formation_energy_eV_per_atom": -0.432, "band_gap_eV": 1.5, "least_direct_gap_eV": 1.88, "magnetic_order": "none"}, "measured": ["Measured at an unlisted temperature: a = 5.619 Å (Stingl et al., Zeitschrift für Kristallographie, 1992; COD 9008419). The relaxed volume is 4.7% larger. In the measured cell, the relaxed fractional coordinates put every atom within 0.01 Å of its measured place."], "notes_on_the_results": {"notes": ["Relaxed OsS₂: space group Pa-3, 12 atoms in the primitive cell, 15.47 Å³ per atom, 9.10 g/cm³", "Neighbours: Os has 6 S at 2.39 Å [OsS₆ octahedron, angles 86 to 94°]. S has 1 S at 2.23 Å and 3 Os at 2.39 Å.", "Formation energy: −0.432 eV per atom, from hcp Os (space group P6_3/mmc) and orthorhombic S₈ (space group Fddd).", "Magnetism: no moments. No lower state with moments came from a search in r²SCAN, or from a start with high spins in B3LYP.", "r²SCAN had relaxed the crystal to 14.94 Å³ per atom.", "Band gap (B3LYP): 1.50 eV, indirect, from a point near k = (0.45, 0, 0) to Γ. The least direct gap is 1.88 eV, at Γ. On this structure r²SCAN's gap is 0.40 eV, and its least direct gap is 0.64 eV. Here k is in the reciprocal axes of the conventional cell."]}, "run_times": {"this_calculation": ["r²SCAN single point, 7 runs (12 atoms): from 2 s (5×5×5 k-mesh, light settings) to 13 s (54 k-points, spin-polarised) on 4 vCPUs, summing to 39 s.", "r²SCAN relaxation (12 atoms, 5×5×5 k-mesh, 4 steps): 13 s on 4 vCPUs (Intel Xeon).", "B3LYP single point, 5 runs (12 atoms): from 24 s (54 k-points) to 67 s (54 k-points, spin-polarised) on 16 vCPUs, summing to 3.6 min.", "PBEsol+U single point (12 atoms, 3×3×3 k-mesh, spin-polarised): 5 s on 4 vCPUs (Intel Xeon).", "B3LYP relaxation (12 atoms, 54 k-points, 5 steps): 2.5 min on 16 vCPUs (AMD EPYC).", "r²SCAN single point with band energies, 3 runs (12 atoms, 128 k-points): from 8 s (bands at 58 k-points) to 12 s (bands at 7 k-points) on 4 vCPUs, summing to 32 s.", "B3LYP single point with band energies (12 atoms, 5×5×5 k-mesh, bands at 1 k-point): 33 s on 16 vCPUs (AMD EPYC).", "Together these used 1.9 vCPU-hours."]}}